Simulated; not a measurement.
{"formula": "BeAl2S4", "space_group": "I-42m", "property": "spin–orbit splittings at the band edges", "method": {"name": "r²SCAN with spin–orbit coupling", "program": "dft", "known_error": "In our tests on 11 semiconductors with no atom heavier than tellurium, r²SCAN's split-off energies were typically 5% under the measured ones (in Carrier and Wei, arXiv:cond-mat/0403409), while its gaps are usually too narrow, and its spin splittings have had only one test against measurement (Sakano et al., arXiv:1205.3005)."}, "notes": ["The bands, and so the gap, were made self-consistent with spin–orbit coupling, with no atom moved.", "The remaining notes are on the crystal's structure and ground state.", "The gap in r²SCAN is typically 20 to 30% too narrow, by our tests."], "caution": "The crystal's structure or ground state is in some doubt; see the notes after the results.", "structure": {"cell": {"a": 5.167, "c": 10.083}, "sites": [["Be", "2a", 0, 0, 0], ["Al", "4d", 0, 0.5, 0.25], ["S", "8i", 0.2407, 0.2407, 0.1173]], "relaxed_in": "r²SCAN", "starting_structure": "a calculated one, made by putting other elements into a structure from the Materials Project or the Crystallography Open Database and relaxing it with the learned potential PET-OMat"}, "values": {"r²SCAN_gap_without_the_coupling_eV": 3.44, "r²SCAN_gap_with_the_coupling_eV": 3.42, "valence_top_at": "Γ", "conduction_bottom_at": "Γ", "valence_split_off_energy_eV": 0.076, "valence_spin_splitting_meV": 0, "valence_spin_splitting_coefficient_α_eV_Å": "under 0.05", "conduction_spin_splitting_meV": 0, "conduction_spin_splitting_coefficient_α_eV_Å": "under 0.05"}, "ground_state": {"method": "r²SCAN", "program": "dft", "energy_above_hull_meV_per_atom": 0, "magnetic_order": "none"}, "notes_on_the_results": {"notes": ["Without the coupling, the valence edge at Γ has three levels within 121 meV. With it, the second pair of levels there lies 35 meV lower than the first, and the third 159 meV lower. That fits one threefold level which the crystal field has split, with a split-off energy of 76 meV, though the levels' orbitals weren't examined.", "Without the coupling, the conduction edge isn't a threefold level that lies clear of the other bands, so it gets no split-off energy.", "Spins at the valence edge: the band's two branches lie within 1 meV of each other. Near Γ they have no splitting that is linear in k, or one with a coefficient under 0.05 eV Å.", "Spins at the conduction edge: the band's two branches lie within 1 meV of each other. Near Γ they have no splitting that is linear in k, or one with a coefficient under 0.05 eV Å.", "The remaining notes are on the crystal's structure and ground state.", "Only estimates put some other structures of this formula higher, so one may still be lower. They rest partly on a stored DFT result in the DFT code's r²SCAN+rVV10, shifted by a fit to the scale of the DFT code's r²SCAN, and partly on a structure that a learned potential relaxed, and DFT didn't."]}, "run_times": {"this_property": ["r²SCAN+SOC single point with band energies (7 atoms, 75 k-points, with a search for the band edges over many further k-points): 5 s on 16 vCPUs (AMD EPYC)."]}}